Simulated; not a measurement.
{"material": "amorphous Zr₇₅Al₁₃Ti₁₂ oxide", "family": "amorphous high-κ oxides", "design": {"base": "Zr", "second": "Al", "second_percent": 13, "third": "Ti", "third_percent": 12, "fourth": null, "fourth_percent": 0, "nitrogen": 0}, "nominal_atomic_percent": {"Al": 4.43, "O": 65.93, "Ti": 4.09, "Zr": 25.55}, "method": "One cell of this glass, which learned potentials quenched from the melt and DFT then relaxed. One cell's values scatter about the glass's. Springs kept the hot anions from pairing. So fast a quench leaves more disorder than a real glass has, and the composition may really crystallise or unmix. VASP then calculated the cells in r²SCAN+rVV10 at one k-point, without spin. A cell counts as relaxed if no force is over 0.15 eV/Å. A learned potential proposes how the ions follow a strain or a field, and directions in which it slides are pinned. That can leave one cell's modulus a fifth too high. The moduli are Voigt's averages, an upper bound. Neighbours are counted within 1.32 times the cation's usual distance to its three nearest anions, and their means are over the cations. The mean bond length averages each kind of bond's median. The formation energy is from the elements' crystals and molecules, whose runs had their own cutoff and k-meshes, with no correction. The electrons' responses are plain r²SCAN's. The spectrum is of independent electrons on a finer mesh, with the empty bands raised by HSE06's shift. Tauc's line is fitted where α is 30,000 to 200,000 per cm, and no gap is given where it ends well below the cells' lowest transitions. The index is at 633 nm, from ε∞ in a finite field, with that spectrum's dispersion.", "check_against_measurements": {"summary": "Against measurements on dense films and bulk glasses of oxides and oxynitrides, this method's mean error, and its root-mean-square error in a change, were: density 1% low and 5% (45 cases); Young's modulus 18% low and 21% (29 cases); index 1% high and 3% (34 cases); dielectric constant κ 3% low and 37% (76 cases); Tauc gap 13% low and 23% (31 cases, and 1 with no value). Over amorphous materials of all sorts, they were 1% high and 2% for 50 bond lengths, and 1% high and 13% for 53 coordination numbers. No formation energy or thermal conductivity was compared.", "properties": {"density": {"bar": "met", "least_change_taken_as_resolved": "12%"}, "Young's modulus": {"bar": "missed, with an error in a change of 21% (23% among films), against a bar of 11% and 64% for predicting no change", "least_change_taken_as_resolved": "26%"}, "refractive index": {"bar": "missed, with an error in a change of 4.1% among films, against a bar of 3.5% and 19% for predicting no change", "least_change_taken_as_resolved": "7%"}, "dielectric constant κ": {"bar": "missed, with an error in a change of 37% (45% among films), against a bar of 15% and 90% for predicting no change", "least_change_taken_as_resolved": "57%"}, "Tauc gap": {"bar": "missed, with an error in a change of 23%, against a bar of 9% and 39% for predicting no change", "least_change_taken_as_resolved": "26%"}, "mean bond length": {"bar": "missed, with an error in a change of 2.7% among films, against a bar of 2% and 22% for predicting no change", "least_change_taken_as_resolved": "4%"}, "mean coordination number": {"bar": "missed, with an error in a change of 13% (15% among films), against a bar of 10% and 69% for predicting no change", "least_change_taken_as_resolved": "17%"}}}, "known_limit": "In the comparison with measurements, five of nine films with much La or Zr had a calculated κ of 1.6 to 1.8 times the measured one, though two of LaLuO₃ had a third too little. So a rise in κ that comes from adding either may not be real.", "atoms_in_the_cell": {"Al": 4, "O": 64, "Ti": 4, "Zr": 25}, "density_g_per_cm3": 5.021, "youngs_modulus_gpa": 112.735, "mean_coordination": 5.879, "mean_bond_length_angstrom": 2.068, "formation_energy_ev_per_atom": -3.559, "static_dielectric_constant": 19.742, "refractive_index": 2.154, "tauc_gap_ev": 4.328, "bulk_modulus_gpa": 119.925, "shear_modulus_gpa": 41.961, "electronic_dielectric_constant": 4.475, "hse06_gap_between_levels_at_gamma_ev": 4.415, "failures": [], "structure_from_the_learned_potential": {"cubic_cell_side_angstrom": 10.604, "positions_angstrom": {"Al": [[5.197, 2.324, 4.508], [2.824, 2.696, 2.632], [10.174, 7.48, 3.205], [6.922, 3.871, 9.654]], "O": [[3.172, 8.372, 8.825], [6.996, 0.869, 1.84], [3.196, 5.327, 1.49], [9.132, 6.268, 7.758], [8.516, 7.762, 10.017], [4.926, 0.61, 4.225], [1.183, 5.931, 5.778], [3.068, 6.081, 9.61], [4.391, 1.862, 1.892], [5.13, 9.911, 0.591], [10.423, 0.693, 4.656], [0.536, 6.109, 2.61], [5.316, 8.7, 3.436], [3.476, 0.241, 6.572], [10.265, 2.979, 6.283], [3.544, 7.938, 1.286], [2.908, 9.508, 3.743], [2.03, 3.047, 6.005], [0.42, 10.564, 7.099], [6.858, 6.887, 2.794], [8.064, 1.456, 5.425], [0.263, 5.259, 0.17], [7.632, 4.355, 5.686], [9.45, 3.532, 8.623], [3.729, 5.399, 6.587], [6.093, 6.13, 4.965], [8.559, 10.44, 10.247], [0.896, 2.15, 9.001], [5.176, 2.85, 6.186], [2.24, 2.839, 0.86], [1.9, 1.442, 3.553], [2.427, 0.103, 1.405], [8.618, 1.058, 7.888], [3.104, 3.295, 8.532], [0.798, 8.511, 2.075], [0.829, 7.935, 7.555], [8.984, 7.919, 1.934], [8.638, 8.599, 6.682], [6.098, 6.45, 8.015], [9.674, 2.888, 3.549], [7.402, 2.368, 10.453], [1.445, 3.811, 3.404], [6.755, 3.753, 7.974], [8.891, 6.716, 4.445], [3.923, 3.42, 3.887], [5.897, 4.743, 2.311], [6.023, 8.699, 6.057], [3.483, 6.45, 3.916], [0.965, 5.063, 8.211], [9.887, 0.028, 2.184], [8.636, 4.994, 2.119], [6.744, 2.795, 3.611], [9.971, 2.625, 0.801], [5.34, 3.879, 10.472], [8.161, 9.836, 4.272], [0.66, 7.862, 10.248], [6.28, 9.104, 9.09], [8.061, 5.131, 10.092], [3.005, 8.281, 6.368], [5.818, 6.844, 0.405], [0.127, 8.54, 4.593], [2.97, 0.499, 9.123], [5.622, 1.246, 8.787], [0.439, 0.109, 10.254]], "Ti": [[1.963, 1.076, 10.513], [1.055, 3.32, 7.612], [9.831, 5.23, 9.189], [0.597, 2.448, 4.637]], "Zr": [[8.471, 1.027, 3.316], [7.549, 7.764, 8.213], [6.12, 2.795, 1.627], [2.684, 4.937, 4.813], [2.441, 6.653, 7.694], [4.167, 1.818, 7.678], [9.239, 10.524, 6.239], [3.387, 4.27, 10.363], [6.632, 0.279, 10.209], [7.771, 6.575, 0.956], [8.281, 2.855, 6.857], [2.092, 9.729, 7.675], [10.49, 4.147, 1.964], [4.285, 9.366, 5.312], [7.422, 4.998, 3.787], [10.24, 7.154, 6.153], [9.606, 1.62, 9.768], [7.109, 8.154, 4.471], [5.777, 5.041, 6.638], [4.247, 10.332, 2.413], [9.948, 9.095, 0.505], [1.683, 6.891, 1.023], [4.757, 6.589, 2.429], [4.65, 8.214, 10.116], [1.013, 10.152, 3.312]]}}, "structure_relaxed_by_dft": {"cubic_cell_side_angstrom": 10.603, "positions_angstrom": {"Al": [[5.202, 2.323, 4.508], [2.83, 2.704, 2.636], [10.188, 7.474, 3.199], [6.914, 3.877, 9.652]], "O": [[3.166, 8.361, 8.832], [6.984, 0.88, 1.833], [3.211, 5.31, 1.508], [9.125, 6.278, 7.753], [8.51, 7.771, 10.014], [4.924, 0.609, 4.236], [1.172, 5.917, 5.758], [3.043, 6.081, 9.629], [4.387, 1.876, 1.904], [5.118, 9.915, 0.597], [10.429, 0.698, 4.648], [0.542, 6.1, 2.594], [5.331, 8.71, 3.435], [3.477, 0.229, 6.589], [10.258, 2.96, 6.282], [3.536, 7.935, 1.289], [2.912, 9.51, 3.75], [2.026, 3.04, 6.003], [0.42, 10.571, 7.096], [6.869, 6.879, 2.795], [8.07, 1.457, 5.412], [0.271, 5.24, 0.158], [7.639, 4.354, 5.687], [9.443, 3.543, 8.616], [3.731, 5.389, 6.586], [6.112, 6.14, 4.974], [8.556, 10.445, 10.26], [0.892, 2.157, 8.997], [5.189, 2.837, 6.187], [2.229, 2.839, 0.875], [1.911, 1.447, 3.554], [2.418, 0.101, 1.411], [8.605, 1.05, 7.886], [3.11, 3.307, 8.535], [0.804, 8.504, 2.07], [0.834, 7.93, 7.547], [8.991, 7.91, 1.937], [8.638, 8.6, 6.662], [6.093, 6.453, 8.019], [9.683, 2.895, 3.551], [7.418, 2.378, 10.442], [1.452, 3.81, 3.41], [6.742, 3.752, 7.975], [8.91, 6.706, 4.431], [3.923, 3.42, 3.901], [5.883, 4.741, 2.333], [6.033, 8.695, 6.062], [3.496, 6.47, 3.935], [0.954, 5.067, 8.194], [9.892, 0.034, 2.173], [8.636, 4.976, 2.101], [6.74, 2.799, 3.613], [9.99, 2.6, 0.802], [5.342, 3.892, 10.482], [8.16, 9.841, 4.251], [0.648, 7.852, 10.235], [6.278, 9.101, 9.112], [8.053, 5.137, 10.08], [3.015, 8.272, 6.382], [5.819, 6.85, 0.419], [0.126, 8.543, 4.583], [2.961, 0.5, 9.136], [5.612, 1.252, 8.798], [0.44, 0.095, 10.221]], "Ti": [[1.952, 1.071, 10.521], [1.035, 3.322, 7.608], [9.828, 5.24, 9.186], [0.613, 2.442, 4.642]], "Zr": [[8.481, 1.033, 3.305], [7.535, 7.783, 8.199], [6.121, 2.806, 1.622], [2.683, 4.947, 4.806], [2.452, 6.655, 7.693], [4.163, 1.82, 7.676], [9.238, 10.524, 6.227], [3.378, 4.266, 10.371], [6.625, 0.284, 10.216], [7.773, 6.576, 0.951], [8.264, 2.847, 6.854], [2.081, 9.726, 7.696], [10.493, 4.133, 1.963], [4.284, 9.363, 5.312], [7.438, 4.995, 3.785], [10.234, 7.145, 6.147], [9.594, 1.618, 9.759], [7.118, 8.155, 4.465], [5.777, 5.043, 6.637], [4.253, 10.341, 2.419], [9.94, 9.098, 0.502], [1.687, 6.892, 1.005], [4.76, 6.587, 2.435], [4.642, 8.21, 10.127], [1.02, 10.146, 3.304]]}}, "run_times": ["melt and quench on the learned potential PET-MAD-S 1.6 (with VASP's single points, to correct its pressure), 6 runs (97 to 102 atoms): 4,423 to 11,556 s each on 4 vCPUs (AMD EPYC, Intel Xeon).", "r²SCAN+rVV10 relaxation in VASP, 6 runs (97 to 102 atoms): 318 to 565 s each on 16 vCPUs (AMD EPYC, Intel Xeon).", "r²SCAN response to a field in VASP, 4 runs (97 to 102 atoms): 1,089 to 2,063 s each on 16 vCPUs (AMD EPYC, Intel Xeon).", "r²SCAN+rVV10 force constants in VASP, 4 runs (97 to 102 atoms): 590 to 852 s each on 16 vCPUs (AMD EPYC, Intel Xeon).", "r²SCAN+rVV10 elastic constants in VASP, 6 runs (97 to 102 atoms): 812 to 1,571 s each on 16 vCPUs (AMD EPYC).", "HSE06 levels in VASP, 4 runs (97 to 102 atoms): 223 to 460 s each on 16 vCPUs (AMD EPYC).", "r²SCAN optical spectrum in VASP, 4 runs (97 to 102 atoms): 610 to 1,001 s each on 16 vCPUs (AMD EPYC, Intel Xeon)."]}